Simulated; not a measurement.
{"material": "amorphous Si₇₀Y₁₆B₁₄ oxide", "family": "silicate glasses and oxynitrides", "design": {"base": "Si", "second": "Y", "second_percent": 16, "third": "B", "third_percent": 14, "fourth": null, "fourth_percent": 0, "nitrogen": 0}, "nominal_atomic_percent": {"B": 4.91, "O": 64.91, "Si": 24.56, "Y": 5.61}, "method": "One cell of this glass, which learned potentials quenched from the melt and DFT then relaxed. One cell's values scatter about the glass's. Springs kept the hot anions from pairing. So fast a quench leaves more disorder than a real glass has, and the composition may really crystallise or unmix. VASP then calculated the cells in r²SCAN+rVV10 at one k-point, without spin. A cell counts as relaxed if no force is over 0.15 eV/Å. A learned potential proposes how the ions follow a strain or a field, and directions in which it slides are pinned. That can leave one cell's modulus a fifth too high. The moduli are Voigt's averages, an upper bound. Neighbours are counted within 1.32 times the cation's usual distance to its three nearest anions, and their means are over the cations. The mean bond length averages each kind of bond's median. The formation energy is from the elements' crystals and molecules, whose runs had their own cutoff and k-meshes, with no correction. The electrons' responses are plain r²SCAN's. The spectrum is of independent electrons on a finer mesh, with the empty bands raised by HSE06's shift. Tauc's line is fitted where α is 30,000 to 200,000 per cm, and no gap is given where it ends well below the cells' lowest transitions. The index is at 633 nm, from ε∞ in a finite field, with that spectrum's dispersion.", "check_against_measurements": {"summary": "Against measurements on dense films and bulk glasses of oxides and oxynitrides, this method's mean error, and its root-mean-square error in a change, were: density 1% low and 5% (45 cases); Young's modulus 18% low and 21% (29 cases); index 1% high and 3% (34 cases); dielectric constant κ 3% low and 37% (76 cases); Tauc gap 13% low and 23% (31 cases, and 1 with no value). Over amorphous materials of all sorts, they were 1% high and 2% for 50 bond lengths, and 1% high and 13% for 53 coordination numbers. No formation energy or thermal conductivity was compared.", "properties": {"density": {"bar": "met", "least_change_taken_as_resolved": "12%"}, "Young's modulus": {"bar": "missed, with an error in a change of 21% (23% among films), against a bar of 11% and 64% for predicting no change", "least_change_taken_as_resolved": "26%"}, "refractive index": {"bar": "missed, with an error in a change of 4.1% among films, against a bar of 3.5% and 19% for predicting no change", "least_change_taken_as_resolved": "7%"}, "dielectric constant κ": {"bar": "missed, with an error in a change of 37% (45% among films), against a bar of 15% and 90% for predicting no change", "least_change_taken_as_resolved": "45%"}, "Tauc gap": {"bar": "missed, with an error in a change of 23%, against a bar of 9% and 39% for predicting no change", "least_change_taken_as_resolved": "26%"}, "mean bond length": {"bar": "missed, with an error in a change of 2.7% among films, against a bar of 2% and 22% for predicting no change", "least_change_taken_as_resolved": "4%"}, "mean coordination number": {"bar": "missed, with an error in a change of 13% (15% among films), against a bar of 10% and 69% for predicting no change", "least_change_taken_as_resolved": "17%"}}}, "atoms_in_the_cell": {"B": 5, "O": 63, "Si": 24, "Y": 5}, "density_g_per_cm3": 2.61, "youngs_modulus_gpa": 65.857, "mean_coordination": 4.176, "mean_bond_length_angstrom": 1.74, "formation_energy_ev_per_atom": -3.06, "static_dielectric_constant": 5.05, "refractive_index": 1.536, "tauc_gap_ev": 6.842, "bulk_modulus_gpa": 44.623, "shear_modulus_gpa": 26.258, "electronic_dielectric_constant": 2.33, "hse06_gap_between_levels_at_gamma_ev": 6.218, "failures": [], "structure_from_the_learned_potential": {"cubic_cell_side_angstrom": 11.178, "positions_angstrom": {"B": [[10.865, 2.767, 1.985], [6.064, 0.288, 3.666], [1.799, 10.768, 2.719], [3.309, 7.051, 7.0], [4.038, 9.122, 6.025]], "O": [[5.835, 3.304, 2.02], [1.716, 6.029, 0.262], [6.364, 10.168, 3.982], [10.113, 1.301, 8.009], [5.298, 8.925, 9.264], [4.534, 10.037, 6.885], [6.383, 1.292, 4.515], [6.824, 7.946, 2.583], [4.793, 0.354, 8.967], [8.31, 4.887, 7.325], [2.007, 7.432, 7.058], [2.139, 2.356, 4.057], [8.039, 10.365, 2.046], [11.029, 5.885, 3.157], [7.167, 7.616, 10.749], [11.154, 6.421, 5.762], [5.055, 8.389, 0.688], [1.318, 0.259, 7.493], [8.747, 8.708, 3.983], [2.249, 3.962, 9.882], [3.554, 4.204, 0.944], [6.876, 10.202, 10.926], [1.861, 7.334, 4.135], [7.215, 1.43, 0.659], [4.166, 5.739, 10.159], [6.326, 5.85, 8.71], [10.712, 7.839, 7.921], [3.751, 5.907, 7.601], [10.788, 2.032, 3.131], [3.941, 4.295, 3.512], [0.123, 1.662, 5.636], [0.95, 2.916, 7.806], [0.339, 9.894, 9.402], [0.894, 3.231, 1.492], [3.377, 9.466, 4.899], [9.383, 0.275, 0.013], [2.846, 9.796, 8.907], [9.212, 6.552, 0.997], [1.748, 4.817, 4.825], [2.174, 9.446, 2.593], [10.848, 3.852, 10.013], [9.175, 9.959, 8.192], [8.065, 2.928, 5.636], [0.719, 5.481, 8.216], [4.182, 7.79, 3.086], [5.485, 0.626, 2.471], [5.934, 2.066, 6.921], [9.753, 3.232, 1.32], [7.575, 3.66, 9.635], [4.229, 7.786, 6.343], [1.081, 11.118, 3.86], [1.703, 0.892, 9.981], [2.139, 0.486, 1.81], [8.823, 5.971, 9.644], [4.716, 1.841, 0.195], [7.859, 1.026, 9.048], [3.671, 3.309, 5.924], [6.022, 4.524, 6.038], [8.104, 5.421, 4.679], [4.813, 3.775, 8.332], [5.393, 5.895, 1.848], [9.648, 8.36, 10.28], [8.03, 0.425, 6.501]], "Si": [[5.332, 7.517, 2.023], [7.97, 11.068, 0.594], [7.761, 5.058, 8.84], [4.789, 5.409, 8.716], [5.779, 1.805, 1.394], [4.394, 10.083, 8.516], [0.752, 1.492, 4.154], [6.086, 8.811, 10.669], [5.047, 3.439, 6.712], [2.876, 5.108, 10.911], [1.593, 10.826, 9.0], [0.53, 6.772, 7.262], [4.697, 4.46, 2.103], [7.673, 4.5, 5.872], [8.781, 0.321, 7.949], [0.86, 4.048, 8.947], [8.702, 7.149, 10.754], [2.862, 8.506, 3.682], [10.275, 9.02, 8.943], [0.365, 1.526, 7.217], [2.862, 3.694, 4.558], [7.161, 1.622, 5.883], [0.856, 6.108, 4.413], [7.532, 9.345, 3.199]], "Y": [[8.924, 6.715, 3.282], [2.452, 1.966, 0.419], [11.031, 5.142, 0.871], [5.945, 1.954, 9.442], [9.277, 2.32, 10.467]]}}, "structure_relaxed_by_dft": {"cubic_cell_side_angstrom": 11.153, "positions_angstrom": {"B": [[10.831, 2.764, 1.969], [6.035, 0.287, 3.668], [1.8, 10.729, 2.692], [3.296, 7.05, 6.984], [4.036, 9.12, 6.0]], "O": [[5.827, 3.299, 2.023], [1.687, 6.028, 0.23], [6.352, 10.146, 3.982], [10.079, 1.297, 7.983], [5.295, 8.902, 9.234], [4.533, 10.037, 6.863], [6.342, 1.297, 4.517], [6.823, 7.939, 2.578], [4.786, 0.361, 8.961], [8.32, 4.891, 7.308], [1.992, 7.43, 7.048], [2.14, 2.34, 4.041], [8.028, 10.353, 2.05], [11.017, 5.856, 3.134], [7.13, 7.58, 10.734], [11.119, 6.419, 5.738], [5.035, 8.389, 0.698], [1.297, 0.232, 7.473], [8.746, 8.699, 3.995], [2.264, 3.959, 9.844], [3.541, 4.215, 0.948], [6.873, 10.172, 10.906], [1.862, 7.312, 4.129], [7.197, 1.424, 0.662], [4.164, 5.751, 10.147], [6.324, 5.85, 8.687], [10.664, 7.8, 7.921], [3.745, 5.909, 7.59], [10.762, 2.026, 3.113], [3.938, 4.295, 3.513], [0.118, 1.649, 5.614], [0.967, 2.893, 7.776], [0.35, 9.834, 9.4], [0.886, 3.232, 1.469], [3.374, 9.461, 4.869], [9.374, 0.287, 0.003], [2.849, 9.776, 8.888], [9.181, 6.547, 1.023], [1.74, 4.797, 4.827], [2.17, 9.404, 2.561], [10.835, 3.833, 9.975], [9.153, 9.929, 8.182], [8.052, 2.91, 5.649], [0.724, 5.458, 8.174], [4.185, 7.757, 3.094], [5.459, 0.622, 2.468], [5.915, 2.058, 6.925], [9.717, 3.229, 1.298], [7.562, 3.649, 9.598], [4.215, 7.783, 6.321], [1.076, 11.079, 3.831], [1.671, 0.891, 9.954], [2.146, 0.483, 1.788], [8.818, 5.946, 9.652], [4.697, 1.847, 0.2], [7.83, 1.014, 9.032], [3.658, 3.297, 5.924], [6.015, 4.512, 6.042], [8.087, 5.394, 4.655], [4.798, 3.777, 8.329], [5.402, 5.885, 1.837], [9.605, 8.351, 10.28], [7.995, 0.4, 6.482]], "Si": [[5.333, 7.505, 2.024], [7.963, 11.046, 0.594], [7.756, 5.054, 8.818], [4.784, 5.415, 8.702], [5.765, 1.799, 1.397], [4.394, 10.068, 8.494], [0.749, 1.479, 4.133], [6.066, 8.792, 10.648], [5.033, 3.431, 6.713], [2.867, 5.113, 10.882], [1.582, 10.786, 8.984], [0.521, 6.761, 7.24], [4.692, 4.459, 2.103], [7.667, 4.487, 5.867], [8.749, 0.311, 7.928], [0.873, 4.032, 8.909], [8.668, 7.132, 10.751], [2.861, 8.481, 3.666], [10.243, 8.988, 8.938], [0.359, 1.512, 7.192], [2.858, 3.679, 4.553], [7.132, 1.611, 5.879], [0.857, 6.085, 4.4], [7.529, 9.333, 3.205]], "Y": [[8.927, 6.71, 3.299], [2.444, 1.966, 0.406], [10.984, 5.142, 0.851], [5.932, 1.962, 9.435], [9.259, 2.319, 10.418]]}}, "run_times": ["melt and quench on the learned potential PET-MAD-S 1.6 (with VASP's single points, to correct its pressure), 6 runs (97 to 102 atoms): 3,783 to 6,191 s each on 4 vCPUs (AMD EPYC, Intel Xeon).", "r²SCAN+rVV10 relaxation in VASP, 6 runs (97 to 102 atoms): 271 to 690 s each on 16 vCPUs (AMD EPYC, Intel Xeon).", "r²SCAN response to a field in VASP, 4 runs (97 atoms): 987 to 2,515 s each on 16 vCPUs (AMD EPYC).", "r²SCAN response to a field in VASP (again, by damped steps, as the Born charges had missed their sum rule) (97 atoms): 1,613 s on 16 vCPUs (AMD EPYC).", "r²SCAN+rVV10 force constants in VASP, 4 runs (97 atoms): 412 to 687 s each on 16 vCPUs (AMD EPYC, Intel Xeon).", "r²SCAN+rVV10 elastic constants in VASP, 6 runs (97 to 102 atoms): 749 to 1,209 s each on 16 vCPUs (AMD EPYC, Intel Xeon).", "HSE06 levels in VASP, 4 runs (97 atoms): 142 to 233 s each on 16 vCPUs (AMD EPYC, Intel Xeon).", "r²SCAN optical spectrum in VASP, 4 runs (97 atoms): 395 to 495 s each on 16 vCPUs (AMD EPYC, Intel Xeon)."]}